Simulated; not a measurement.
{"formula": "ZrSiSb", "space_group": "P4/nmm", "property": "Mössbauer parameters", "of": {"nucleus": "121Sb"}, "method": {"name": "r²SCAN", "program": "dft", "known_error": "In our tests its isomer shifts missed 16 measured ones by 0.5 mm/s on average, and its quadrupole couplings missed 83 measured ones of various elements, three of them Sb's, by 10% in the median."}, "notes": ["The parameters are for atoms at rest. Velocities are for the γ ray of 37.13 keV. The coupling is eQVzz, for the ground level's tabulated quadrupole moment Q of −543 mb (Stone, IAEA, INDC(NDS)-0833, 2021).", "The isomer shift is against InSb, from the density at the nucleus by a straight line that is fitted to the measured shifts of 16 sites. In our tests that line put InSb itself at +0.47 mm/s, and not at zero. How well it ranks similar crystals hasn't been tested.", "Spin–orbit coupling is left out, which can move the gradients at and beside Sb. In our tests it moved some heavy elements' by next to nothing, and Bi's in Bi₂Se₃ by over half."], "values": {"sites": {"Sb": {"isomer_shift_mm_per_s": 0.27, "quadrupole_coupling_mm_per_s": -2.97, "Vzz_1e21_V_per_m2": 6.77, "asymmetry": 0, "Vzz_axis": "along c (towards a neighbouring Zr)"}}}, "structure": {"origin_choice": 2, "cell": {"a": 3.749, "c": 8.699}, "sites": [["Zr", "2c", 0.25, 0.25, 0.2434], ["Si", "2a", 0.75, 0.25, 0], ["Sb", "2c", 0.25, 0.25, 0.6083]], "relaxed_in": "r²SCAN", "starting_structure": "a calculated one from the Alexandria database"}, "ground_state": {"method": "r²SCAN", "program": "dft", "energy_above_hull_meV_per_atom": 21, "magnetic_order": "none"}, "notes_on_the_results": {"notes": ["By Löwdin's projections, Sb's valence shell holds 1.59 s and 3.46 p electrons, of which the p orbital along the axis of Vzz holds 1.13 electrons, and the two across it 1.16 each on average. These counts move charge from anions to cations, so they compare only between sites with like neighbours, and to about 0.03 electron. In our tests an imbalance of under 0.2 electron followed the gradient poorly. In a few test crystals an s electron was worth about −19 mm/s of shift, and a p electron +1."]}, "run_times": {"this_property": ["r²SCAN single point with electric field gradients (6 atoms, 3,240 k-points): 8 s on 16 vCPUs (AMD EPYC).", "r²SCAN single point with electric field gradients (6 atoms, 1,440 k-points): 16 s on 4 vCPUs (AMD EPYC).", "r²SCAN single point (6 atoms, 726 k-points): 10 s on 4 vCPUs (AMD EPYC).", "Together these used 3.9 vCPU-minutes."]}}